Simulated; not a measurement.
{"series": "Crystals of M2(C2H6NO)2(Me)4 (C2H6NO is CN(C)[O-]; Me is [CH3-])", "what_changes": "the metal M, or the crystal's form", "about": "These values are gathered from the members' own records, and the series may have further members that aren't given here. A pair of members is compared in the methods that have both. The methods disagree on it if two put it in opposite orders, each by more than any stated margin, and it's otherwise too close to tell if one is within that margin. Signs are counted likewise. A percentage is null where the mean size is within the margin. Agreement between methods doesn't show that they're right.", "quantities": [{"quantity": "the static energy of sublimation, in kJ/mol", "methods_and_checks": ["Plane-wave PAW DFT in VASP 6.6.1, at 520 eV, without spin–orbit coupling. rev-vdW-DF2 relaxed the crystal, with its cell and in its starting symmetry unless a mode at Γ proved clearly unstable, and the free molecule. r²SCAN-D4, r²SCAN+rVV10 and, in all but the dearest crystals, PBE0-D4 are single points on those structures. The compound is taken to stay this crystal and to evaporate whole: melting, other crystal forms, the loss of a ligand and decomposition weren't calculated, so a value doesn't show that it can be sublimed. In a check against measurements, rev-vdW-DF2 met our marks for enthalpies and temperatures, but missed our mark for changes between like compounds. They're mostly halides, carbonyls, cyclopentadienyls and β-diketonates, with no amide or alkoxide. Some vibrations, single points and gases' shapes were redone after its first scores. On 69 measured crystals the enthalpy's mean error was 13% in rev-vdW-DF2, 13% in r²SCAN-D4, 19% in r²SCAN+rVV10 and 11% in PBE0-D4, with biases of +8%, +3%, +17% and +3%. Part of that is the measurements', as two of one compound differ by 13% on average, in the 39 that have several. In rev-vdW-DF2 the change between 92 like pairs was off by 14 kJ/mol (81% of its mean size), with the right sign in 40 of the 53 changes of 10 kJ/mol or more. On 29, the kelvins at which a measured pressure is reached were off by 8%, 12%, 8% and 12%, in that order of methods, and the pressures by a mean 1.0, 1.6, 1.0 and 1.7 powers of ten. For the 16 metal-organics, hypothetical packings included, log10 of the calculated pressure over the measured one averaged +1.2, +1.9, +0.1 and +2.4, and 9 M(acac)3's entropies of sublimation were 12 to 20% too high, which r²SCAN+rVV10's high enthalpies offset. Hypothetical packings were off by 24% in 25 enthalpies and 15% in 6 temperatures, in rev-vdW-DF2. The worst temperature, ZrBr4's, was off by -44%."], "members": [{"member": "Ga2(C2H6NO)2(Me)4 in P2_1/c, COD 7013678", "rev-vdW-DF2": 104.4, "r²SCAN-D4": 101.2, "r²SCAN+rVV10": 109.9, "PBE0-D4": 100.9}, {"member": "In2(C2H6NO)2(Me)4 in P2_1/c, hypothetical, packed as its analogue in COD 7013678", "note": "In is larger than Ga, and has few and small ligands here, so the real compound may well form bridges, and be far less volatile.", "rev-vdW-DF2": 108.5, "r²SCAN-D4": 101.6, "r²SCAN+rVV10": 114.7, "PBE0-D4": 100.9}], "agreement": {"margin": 2.0, "all methods": {"on_each_member's_sign": {"agree": 2, "disagree": 0}, "on_each_pair's_order": {"agree": 0, "disagree": 0, "too_close_to_tell": 1}}, "r²SCAN-D4 against rev-vdW-DF2": {"on_each_member's_sign": {"agree": 2, "disagree": 0}, "on_each_pair's_order": {"agree": 0, "disagree": 0, "too_close_to_tell": 1}, "mean_difference": -5.05, "mean_absolute_difference_as_percent_of_the_mean_size": 4.7, "mean_absolute_difference_in_changes_between_members_as_percent_of_their_mean_size": 90.2}, "r²SCAN+rVV10 against rev-vdW-DF2": {"on_each_member's_sign": {"agree": 2, "disagree": 0}, "on_each_pair's_order": {"agree": 1, "disagree": 0}, "mean_difference": 5.85, "mean_absolute_difference_as_percent_of_the_mean_size": 5.5, "mean_absolute_difference_in_changes_between_members_as_percent_of_their_mean_size": 17.1}, "PBE0-D4 against rev-vdW-DF2": {"on_each_member's_sign": {"agree": 2, "disagree": 0}, "on_each_pair's_order": {"agree": 0, "disagree": 0, "too_close_to_tell": 1}, "mean_difference": -5.55, "mean_absolute_difference_as_percent_of_the_mean_size": 5.2, "mean_absolute_difference_in_changes_between_members_as_percent_of_their_mean_size": 100.0}}}, {"quantity": "the temperature at which the crystal's vapour pressure is 133 Pa, in K", "methods_and_checks": ["Plane-wave PAW DFT in VASP 6.6.1, at 520 eV, without spin–orbit coupling. rev-vdW-DF2 relaxed the crystal, with its cell and in its starting symmetry unless a mode at Γ proved clearly unstable, and the free molecule. r²SCAN-D4, r²SCAN+rVV10 and, in all but the dearest crystals, PBE0-D4 are single points on those structures. The compound is taken to stay this crystal and to evaporate whole: melting, other crystal forms, the loss of a ligand and decomposition weren't calculated, so a value doesn't show that it can be sublimed. Every method shares rev-vdW-DF2's harmonic vibrations. The crystal has no thermal expansion or disorder, which overstates the entropy of sublimation and the pressure. The gas is ideal, with one conformer and any mirror image. Above its melting point the real pressure is the liquid's, which is lower. In a check against measurements, rev-vdW-DF2 met our marks for enthalpies and temperatures, but missed our mark for changes between like compounds. They're mostly halides, carbonyls, cyclopentadienyls and β-diketonates, with no amide or alkoxide. Some vibrations, single points and gases' shapes were redone after its first scores. On 69 measured crystals the enthalpy's mean error was 13% in rev-vdW-DF2, 13% in r²SCAN-D4, 19% in r²SCAN+rVV10 and 11% in PBE0-D4, with biases of +8%, +3%, +17% and +3%. Part of that is the measurements', as two of one compound differ by 13% on average, in the 39 that have several. In rev-vdW-DF2 the change between 92 like pairs was off by 14 kJ/mol (81% of its mean size), with the right sign in 40 of the 53 changes of 10 kJ/mol or more. On 29, the kelvins at which a measured pressure is reached were off by 8%, 12%, 8% and 12%, in that order of methods, and the pressures by a mean 1.0, 1.6, 1.0 and 1.7 powers of ten. For the 16 metal-organics, hypothetical packings included, log10 of the calculated pressure over the measured one averaged +1.2, +1.9, +0.1 and +2.4, and 9 M(acac)3's entropies of sublimation were 12 to 20% too high, which r²SCAN+rVV10's high enthalpies offset. Hypothetical packings were off by 24% in 25 enthalpies and 15% in 6 temperatures, in rev-vdW-DF2. The worst temperature, ZrBr4's, was off by -44%."], "members": [{"member": "Ga2(C2H6NO)2(Me)4 in P2_1/c, COD 7013678", "rev-vdW-DF2": 351.0, "r²SCAN-D4": 339.0, "r²SCAN+rVV10": 370.0, "PBE0-D4": 338.0}, {"member": "In2(C2H6NO)2(Me)4 in P2_1/c, hypothetical, packed as its analogue in COD 7013678", "note": "In is larger than Ga, and has few and small ligands here, so the real compound may well form bridges, and be far less volatile.", "rev-vdW-DF2": 362.0, "r²SCAN-D4": 338.0, "r²SCAN+rVV10": 384.0, "PBE0-D4": 336.0}], "agreement": {"margin": 5.0, "all methods": {"on_each_member's_sign": {"agree": 2, "disagree": 0}, "on_each_pair's_order": {"agree": 0, "disagree": 0, "too_close_to_tell": 1}}, "r²SCAN-D4 against rev-vdW-DF2": {"on_each_member's_sign": {"agree": 2, "disagree": 0}, "on_each_pair's_order": {"agree": 0, "disagree": 0, "too_close_to_tell": 1}, "mean_difference": -18.0, "mean_absolute_difference_as_percent_of_the_mean_size": 5.0, "mean_absolute_difference_in_changes_between_members_as_percent_of_their_mean_size": 109.1}, "r²SCAN+rVV10 against rev-vdW-DF2": {"on_each_member's_sign": {"agree": 2, "disagree": 0}, "on_each_pair's_order": {"agree": 1, "disagree": 0}, "mean_difference": 20.5, "mean_absolute_difference_as_percent_of_the_mean_size": 5.8, "mean_absolute_difference_in_changes_between_members_as_percent_of_their_mean_size": 27.3}, "PBE0-D4 against rev-vdW-DF2": {"on_each_member's_sign": {"agree": 2, "disagree": 0}, "on_each_pair's_order": {"agree": 0, "disagree": 0, "too_close_to_tell": 1}, "mean_difference": -19.5, "mean_absolute_difference_as_percent_of_the_mean_size": 5.5, "mean_absolute_difference_in_changes_between_members_as_percent_of_their_mean_size": 118.2}}}]}